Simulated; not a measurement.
{"formula": "UCo2Ge2", "space_group": "C2/m", "property": "electric field gradients and quadrupole couplings", "method": {"name": "r²SCAN", "program": "dft", "known_error": "In our tests on 74 crystals, none a known magnet or with a U, 83 quadrupole couplings lay typically 10% from the measured ones, but small ones can be far off, and in four salts with nearly degenerate d orbitals Fe's Mössbauer splittings were mostly 1.6 to 3 times too large."}, "notes": ["The gradients are for atoms at rest. Vzz is the tensor's principal value of largest size. A coupling is the size of eQVzz/h, for the isotope's tabulated quadrupole moment Q (Stone, IAEA, INDC(NDS)-0833, 2021). A site's number counts its element's sites in the structure's order.", "Spin–orbit coupling is left out, which can move the gradients at and beside U. In our tests it moved some heavy elements' by next to nothing, and Bi's in Bi₂Se₃ by over half.", "The gradients are those of the magnetic state, whose order, uneven filling of the orbitals or slight distortion can give a site a gradient or an asymmetry that the structure's symmetry forbids. Where it makes a site's atoms differ, the largest is given. An NQR line leaves out the hyperfine field of that order, which would split it.", "The remaining notes are on the crystal's structure and ground state.", "r²SCAN puts the magnetic metals Cr, Fe and Co too low in energy beside many of their compounds, so one that has been made can seem unstable, most of all where that element is among its competing phases.", "A partly filled 5f shell has several states in r²SCAN, and a calculation can end in one that is up to 0.1 eV per atom above the lowest, with another gap and another ranking of the magnetic orders. In our tests, r²SCAN's volumes for metals with moments on uranium ran from 4% too small to 7% too large. An order of the 5f electrons can distort a crystal far more here than it really does: in our tests it strained a cubic one by 3.5%.", "DFT can miss strong correlation in the 5f bands of uranium, so the real states at the Fermi level may be quite different.", "r²SCAN can give a metal moments that are too large, or that the real one lacks, and can choose the wrong order."], "caution": "Some of these results are doubtful; see the notes after them.", "structure": {"cell": {"a": 5.707, "b": 5.959, "c": 9.235, "beta": 91.13}, "sites": [["U", "4i", 0.2447, 0, 0.758], ["Co", "4g", 0, 0.2566, 0], ["Co", "4i", 0.2186, 0, 0.3787], ["Ge", "4h", 0, 0.269, 0.5], ["Ge", "4i", 0.2476, 0, 0.1305]], "relaxed_in": "r²SCAN", "starting_structure": "a calculated one from the Materials Project"}, "values": {"sites": {"U": {"Vzz_1e21_V_per_m2": null}, "Co1": {"Vzz_1e21_V_per_m2": -3.75, "asymmetry": 0.56, "Vzz_axis": "at 53° to its shortest bond (to Ge)", "isotope": "59Co", "quadrupole_coupling_size_MHz": 38.1, "highest_NQR_line_MHz": 7.9}, "Co2": {"Vzz_1e21_V_per_m2": 1.76, "asymmetry": 0.94, "Vzz_axis": "at 78° to its shortest bond (to Ge)", "isotope": "59Co", "quadrupole_coupling_size_MHz": 17.9, "highest_NQR_line_MHz": 3.48}, "Ge1": {"Vzz_1e21_V_per_m2": -6.21, "asymmetry": 0.67, "isotope": "73Ge", "quadrupole_coupling_size_MHz": 29.4, "highest_NQR_line_MHz": 4.72}, "Ge2": {"Vzz_1e21_V_per_m2": -2.21, "asymmetry": 0.24, "isotope": "73Ge", "quadrupole_coupling_size_MHz": 10.5, "highest_NQR_line_MHz": 1.73}}}, "ground_state": {"method": "r²SCAN", "program": "dft", "energy_above_hull_meV_per_atom": 64, "magnetic_order": "antiferromagnetic"}, "notes_on_the_results": {"notes": ["In 10²¹ V/m², Vzz comes out as +12.0 (asymmetry 0.29) at U. That isn't given as a value, since the f shell may be partly filled, and this calculation can't be relied on for which of its orbitals are filled.", "By Löwdin's projections, Co1's d orbitals hold 7.87 electrons, and dxy + dx²−y² − (dxz + dyz)/2 − dz² is −0.14, with z along the axis of Vzz; Co2's d orbitals hold 7.97 electrons, and dxy + dx²−y² − (dxz + dyz)/2 − dz² is +0.05, with z along the axis of Vzz. These counts move charge from anions to cations, so they compare only between sites with like neighbours, and to about 0.03 electron. A positive imbalance makes Vzz more positive, but uneven p orbitals, which aren't counted, often outweigh it.", "At Ge1 and Ge2, a coarser mesh of k-points may change the gradient by up to a quarter, or by 0.04 × 10²¹ V/m² where it is small.", "Where the asymmetry is near 1, Vzz's sign and axis say little.", "The remaining notes are on the crystal's structure and ground state.", "The crystal's relaxation began in space group P4/nmm with 10 atoms in the primitive cell, and didn't keep that symmetry.", "The crystal lies 64 meV per atom above another structure of this formula, a measured one (COD 1540087) in space group I4/mmm.", "The ground state's moments on uranium are the spins alone, without the orbital moments that spin–orbit coupling brings. The real moments on uranium, and their order, may be quite different, and in many such metals they vanish.", "Against the structure on which the magnetic orders were first compared, the lowest one's relaxation strains the crystal by up to 2.6% and shifts atoms by up to 0.19 Å."]}, "run_times": {"this_property": ["r²SCAN single point with electric field gradients, 2 runs (20 atoms, spin-polarised): 3.0 min (294 k-points) and 5.4 min (594 k-points) on 16 vCPUs (AMD EPYC).", "r²SCAN single point (20 atoms, 288 k-points, spin-polarised): 3.8 min on 16 vCPUs (AMD EPYC).", "Together these used 3.2 vCPU-hours."]}}